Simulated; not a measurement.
{"formula": "ZrSnO3", "space_group": "R-3", "property": "lattice thermal conductivity", "of": {"temperature_K": 600}, "method": {"name": "the phonons' Boltzmann equation with three-phonon, four-phonon and isotope scattering, and wave-like tunnelling between branches, on forces from r²SCAN+rVV10", "program": "The DFT code, phono3py 4.13 and FourPhonon 1.3, with our own scripts for the force constants", "known_error": "In our test of r²SCAN+rVV10 near 300 K on 14 crystals of layers or chains, and none of molecules, it was typically a factor of 1.4 from the measured value, and mostly too high."}, "notes": ["The crystal is taken as perfectly ordered, and any mixing of its elements on one kind of site, as in a solid solution, would usually lower the conductivity, and greatly if their masses differ widely.", "The conductivity is a mean over directions, for the perfect lattice as it is at 0 K, whether or not that survives to this temperature.", "The force constants were fitted to the forces in 142 randomly displaced supercells, with Born charges found by perturbation theory with r²SCAN.", "The strongest bonds set the cubic forces' share, which says little of a loosely held atom.", "The carriers' medians are weighted by the heat that each mode carries, and that of the free path needn't be the product of the other two. These medians follow whichever modes still carry the heat, so more scattering can raise them.", "Branches are counted from the lowest at each wavevector.", "The phonons' mesh has 1,089 wavevectors, and a listed mode's share of the heat is that of all its equivalent wavevectors together. The modes nearest Γ also stand for the longer waves that the mesh misses, so their shares, and those of the lowest frequencies, depend on the mesh.", "Tunnelling between branches is in the conductivity, and is left out of the shares of the heat and of the medians.", "Wavevectors q are in the reciprocal axes of the conventional cell.", "The values leave out spin–orbit coupling.", "The remaining notes are on the crystal's structure and ground state.", "The gap in r²SCAN+rVV10 is typically 20 to 30% too narrow, by our tests."], "caution": "Some of these results are doubtful; see the notes after them.", "structure": {"cell": {"a": 5.425, "c": 20.283}, "sites": [["Zr", "6c", 0, 0, 0.1677], ["Sn", "6c", 0, 0, 0.392], ["O", "18f", 0.0017, 0.3425, 0.5542]], "relaxed_in": "r²SCAN+rVV10", "starting_structure": "a calculated one from the Alexandria database"}, "values": {"conductivity_W_per_m_K": 5.1, "conductivity_by_axis_W_per_m_K": null, "isotopically_pure_conductivity_W_per_m_K": 5.1, "conductivity_in_100_nm_grains_W_per_m_K": 3.1, "frequency_below_which_heat_is_carried_in_100_nm_grains_cm-1": {"50%": 54, "90%": 152}, "percent_of_heat_by_the_lowest_three_branches_in_100_nm_grains": 82, "lattice_thermal_diffusivity_mm2_per_s": 2.2, "isochoric_heat_capacity_MJ_per_m3_K": 2.27, "heat_carriers": {"median_free_path_nm": 50, "median_speed_km_per_s": 3.1, "median_lifetime_ps": 18, "percent_of_heat_capacity_that_carries_half_the_heat": 0.78}, "frequency_below_which_heat_is_carried_cm-1": {"50%": 40, "90%": 107}, "percent_of_heat_by_frequency_cm-1": {"0 to 40": 50, "40 to 60": 17, "60 to 80": 16, "80 to 100": 7, "100 to 120": 3, "120 to 140": 1, "140 to 160": 1, "160 to 180": 0, "180 to 200": 0, "over 200": 5}, "percent_of_heat_by_branch": {"1": 17, "2": 27, "3": 44, "4": 2, "5": 1, "6": 1, "7 to 30": 8}, "modes_that_carry_the_most_heat": [{"branch": 3, "at": "q = (1/11, 0, 0)", "equivalent_wavevectors": 6, "frequency_cm-1": 36, "speed_km_per_s": 5.5, "lifetime_ps": 39, "percent_of_heat": 6.5}, {"branch": 3, "at": "q = (1/11, 0, 1/3)", "equivalent_wavevectors": 6, "frequency_cm-1": 37, "speed_km_per_s": 5.4, "lifetime_ps": 37, "percent_of_heat": 4.8}, {"branch": 3, "at": "q = (0, 1/11, 1/3)", "equivalent_wavevectors": 6, "frequency_cm-1": 37, "speed_km_per_s": 5.3, "lifetime_ps": 32, "percent_of_heat": 4.1}, {"branch": 2, "at": "q = (1/11, 0, 0)", "equivalent_wavevectors": 6, "frequency_cm-1": 21, "speed_km_per_s": 3.3, "lifetime_ps": 61, "percent_of_heat": 3.5}, {"branch": 3, "at": "q = (1/11, 0, 2/3)", "equivalent_wavevectors": 6, "frequency_cm-1": 39, "speed_km_per_s": 4.9, "lifetime_ps": 28, "percent_of_heat": 2.4}, {"branch": 2, "at": "q = (0, 1/11, 1/3)", "equivalent_wavevectors": 6, "frequency_cm-1": 23, "speed_km_per_s": 3.1, "lifetime_ps": 52, "percent_of_heat": 2.3}, {"branch": 3, "at": "q = (0, 1/11, 2/3)", "equivalent_wavevectors": 6, "frequency_cm-1": 39, "speed_km_per_s": 4.9, "lifetime_ps": 24, "percent_of_heat": 2.1}, {"branch": 2, "at": "q = (1/11, 0, 1/3)", "equivalent_wavevectors": 6, "frequency_cm-1": 22, "speed_km_per_s": 3.1, "lifetime_ps": 47, "percent_of_heat": 2.0}], "heat_capacity_weighted_anharmonic_linewidth_percent_of_frequency": 4.9, "cubic_forces_at_classical_thermal_displacements_percent_of_harmonic": 23, "four_phonon_percent_of_heat_carrying_phonons_scattering": 10, "tunnelling_percent_of_conductivity": 6}, "ground_state": {"method": "r²SCAN+rVV10", "program": "dft", "energy_above_hull_meV_per_atom": 165, "magnetic_order": "none"}, "notes_on_the_results": {"notes": ["The values by direction aren't settled, since the mesh of phonons is too coarse for them.", "The conductivity would be 13% higher without four-phonon scattering, and 3% lower in the relaxation-time approximation.", "Our own correction for the longest sound waves, which phono3py's mesh samples poorly, gives 12% of the conductivity.", "The grains' walls are taken to scatter every phonon. The conductivity in grains includes 0.32 W/(m K) of tunnelling, which was calculated again with the walls' scattering added to the modes' widths.", "Tunnelling isn't calculated again for the mean values without four-phonon scattering and with one isotope of each element, but is held at 0.33 W/(m K).", "By the fitted force constants, the lowest optical mode at Γ is 91 cm⁻¹, moving the atoms mostly along c, with 97% of its kinetic energy on Zr; and the lowest mode of the waves that double the cell, at q = (0, 0, 3/2), is 23 cm⁻¹, moving the atoms mostly perpendicular to c, with 45% of its kinetic energy on Sn, 36% on Zr and 19% on O. Under 40 cm⁻¹ the fit can be off by tens of cm⁻¹, and can hide a weak instability. A mode can be low because its atoms are heavy, so these shares needn't show which atom is held most loosely.", "At 600 K its phonons are strongly damped. Heat then also shifts their frequencies, which is left out, and can change the value by a third or more.", "A separate calculation of its harmonic spectrum, by frozen waves, found no imaginary mode at its own wavevectors."]}, "run_times": {"this_property": ["Drawing of randomly displaced supercells: 2 s on 4 vCPUs (AMD EPYC).", "r²SCAN+rVV10 single point, 67 runs: from 8 s (30 atoms, 2×2×2 k-mesh) to 50 s (50 atoms, 12 k-points) on 4 vCPUs, summing to 19 min.", "r²SCAN+rVV10 single point, 79 runs: from 5 s (50 atoms, 4 k-points) to 32 s (50 atoms, 6 k-points) on 16 vCPUs, summing to 11 min.", "r²SCAN DFPT permittivity and Born charges with their ground state (10 atoms, 81 k-points, further k-points of its own for the field's response): 10 s on 4 vCPUs (AMD EPYC 9R05).", "phono3py and FourPhonon, phonon Boltzmann transport with three-phonon scattering and randomly sampled four-phonon processes, after a fit of force constants to given forces (10 atoms, 1,089 three-phonon q-points): 4.3 min on 16 vCPUs (AMD EPYC).", "Together these used 5.3 vCPU-hours."]}}